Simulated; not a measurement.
{"formula": "La2Fe3Co", "space_group": "R-3m", "property": "optical response and colour of a metal", "method": {"name": "r²SCAN", "program": "dft", "known_error": "In our tests on 21 metals, its reflectance near 633 nm missed the measured one by 4 percentage points in the median, but by 19 to 28 in copper, TiN and AuAl₂, and in an earlier test by 38 in VN."}, "notes": ["The spectrum is that of independent particles, without local fields or spin–orbit coupling. The free electrons' damping isn't calculated, but taken as 0.1 eV. The transitions between bands are smeared by 0.1 eV, and their lifetimes, which would smooth peaks and dips, are left out.", "A reflectance is a flat surface's at normal incidence, and the colour is that of its mirror reflection in daylight. They and ε are means over polarisations. The film is free-standing and has that mean ε, and the sunlight is AM1.5G. The sphere is far smaller than the wavelength, and a value for a range is a mean over photon energy. The dip is the lowest clear local minimum from 390 to 750 nm, and its place is only rough.", "These are the figures of the magnetic order that is given, and can change much with that order. The plasma energy and colour can be far off if the moments are false. r²SCAN misplaces the f levels of La, so the transitions from or to them are unreliable.", "The lowest plasmon is taken as the first energy at which ε₁ rises through zero with an ε₂ under 2, or under 5 if that zero is sharp. The strongest peak of energy loss can lie far higher. Over 8 eV ε₁ often grazes zero, so the plasmon can be many eV wide, and another zero could have counted. Its energy hasn't been tested against measurement.", "The remaining notes are on the crystal's structure and ground state.", "r²SCAN puts the magnetic metals Cr, Fe and Co too low in energy beside many of their compounds, so one that has been made can seem unstable, most of all where that element is among its competing phases.", "r²SCAN can give a metal moments that are too large, or that the real one lacks, and can choose the wrong order."], "structure": {"cell": {"a": 5.301, "c": 13.108}, "sites": [["La", "6c", 0, 0, 0.3739], ["Co", "3a", 0, 0, 0], ["Fe", "9d", 0.5, 0, 0.5]], "relaxed_in": "r²SCAN", "starting_structure": "a guess, made by putting other elements into a known structure and scaling its cell"}, "values": {"unscreened_plasma_energy_of_free_electrons_eV": 3.56, "least_unscreened_plasma_energy_over_polarisations_eV": 3.5, "polarisation_of_plasmon_and_onset": "none, as they are those of the mean ε", "lowest_plasmon_eV": 12.68, "interband_onset_eV": null, "reflectance_percent": {"450 nm": 53, "550 nm": 57, "633 nm": 59, "650 nm": 59}, "permittivity_at_633_nm": {"ε1": -2.3, "ε2": 25}, "dip_in_reflectance": {"wavelength_nm": 450, "reflectance_percent": 53}, "interband_ε2": {"0.5 eV": 59, "0.75 eV": 48, "1 eV": 45, "1.25 eV": 39, "1.5 eV": 31, "2 eV": 24, "3 eV": 20, "5 eV": 7.0}, "plasmonic_quality_−ε1/ε2_at_633_nm": 0.09, "colour_CIELAB": {"L*": 80, "a*": 1, "b*": 3, "C*": 3}, "sunlight_absorbed_by_an_opaque_piece_percent": 40, "daylight_through_a_10_nm_film_percent": 20, "width_of_hyperbolic_range_eV": 0.0, "absorption_of_a_small_sphere_in_water_um2_per_um3": {"400 to 700 nm": 12, "700 to 1350 nm": 4.2}, "mean_interband_ε2_from_800_to_2500_nm": 44}, "ground_state": {"method": "r²SCAN", "program": "dft", "energy_above_hull_meV_per_atom": 271, "magnetic_order": "ferromagnetic"}, "notes_on_the_results": {"notes": ["The free electrons' plasma energy is 3.56 eV (3.5 across c and 3.7 along c). The mean ε₁ first rises through zero at 0.68 eV, but with an ε₂ of 53 that is too damped to count as a plasmon. The lowest zero that is sharp, or has little loss, is the plasmon at 12.68 eV.", "The mean ε₂ of the transitions between bands is already over 1 at 0.3 eV, the lowest energy that is looked at, so no onset is given. A clear window, in which it stays under 1 just above the plasmon, is looked for only where the plasmon lies under 5 eV.", "The absorption of a small sphere of it in water has no strong, clear peak between 0.5 and 5 eV, but rises to 67 μm² per μm³ by 5 eV. The sphere's plasmon needs ε₁ near −3.5 and a small ε₂.", "From 2.42 eV to 2.76 eV, ε₁ is negative for one polarisation and positive for another, and that is the widest of several such stretches. But to count as hyperbolic it has to be larger in size than ε₂ in both, and no such range is 0.05 eV wide. Within that stretch it comes nearest at 2.56 eV, where ε is 1.0 + 20i across c and −2.0 + 18i along c."]}, "run_times": {"this_property": ["r²SCAN single point with independent-particle optics (6 atoms, 1,024 k-points, 125 bands, k·p interpolation between the k-points, spin-polarised): 3.9 min on 4 vCPUs (AMD EPYC)."]}}